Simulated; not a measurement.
{"formula": "Rb8Ni3O8", "space_group": "C2/m", "property": "orbital make-up of the electronic states", "method": {"name": "r²SCAN+U (U = 2.4 eV on Ni), with Löwdin's projections of the states", "program": "our DFT code", "known_error": "In our tests on eleven compounds of Cr to Ni, VASP's U, which acts on other orbitals than our DFT code's, gave the d states 1 to 9 points more of the valence edge, in one made the lowest empty state another band's, and moved the d states' centre up by up to 0.4 eV and the anion's p down by up to 0.6 in the five where those were compared, while another choice of orbitals often changes a share by 10 to 60% of itself."}, "notes": ["Our DFT code projects the states on free atoms' orbitals, made orthogonal by Löwdin's method, and our own script averages over energy, so counts and shares are approximate.", "A shell's centre is the mean energy of the middle 80% of its filled states, over all its element's atoms, and its marks are the means around their 10% and 90% points. Its count includes its share of the bonds, so a formally empty shell has one too.", "What a shell has below the lowest energy that is counted, as in the 2s bands of N, O and F, is left out, so its count can be short.", "Energies are from the valence-band top, and states are counted down to −12 eV, or −17 for Rb 4p. A shell may have gaps between its marks, so its centre is a mean and needn't be a level. Weight in a distant band can pull a mark far out, and the centre too.", "The U lowers the filled states of the shell that it acts on and raises the empty ones, so these figures depend on its size.", "The shares of the highest filled and the lowest empty state are means over any states that are degenerate with them. Those within 0.3 eV can differ, since a flatter band nearby can outweigh that state.", "The rest of the states lies in shells that aren't named, such as most elements' outer s, or in no orbital, as between the atoms. Most metals' empty p shells aren't projected on, so their neighbours' counts and shares take in part of that weight.", "These states are calculated without spin–orbit coupling, which would split Rb 4p.", "The remaining notes are on the crystal's structure and ground state.", "In our tests on oxides, the gap in r²SCAN with a U missed measured ones by 0.5 eV on average, and was about as often too wide as too narrow.", "r²SCAN+U can choose the wrong magnetic order, or give one to a crystal that really has none."], "caution": "The crystal's structure or ground state is in some doubt; see the notes after the results.", "structure": {"cell": {"a": 19.955, "b": 5.694, "c": 8.078, "beta": 107.04}, "sites": [["Rb", "4i", 0.1058, 0, 0.4576], ["Rb", "4i", 0.1687, 0, 0.9644], ["Rb", "4i", 0.304, 0, 0.7011], ["Rb", "4i", 0.4751, 0, 0.2595], ["Ni", "2a", 0, 0, 0], ["Ni", "4i", 0.3114, 0, 0.2922], ["O", "4i", 0.0191, 0, 0.8099], ["O", "4i", 0.2299, 0, 0.334], ["O", "4i", 0.3245, 0, 0.0887], ["O", "4i", 0.3885, 0, 0.4794]], "relaxed_in": "r²SCAN+U (U = 2.4 eV on Ni)", "starting_structure": "a calculated one from the Alexandria database"}, "values": {"filled_shells": {"Rb 4p": {"electrons_per_atom": 6.0, "centre_eV": -10.51, "lower_mark_eV": -10.9, "upper_mark_eV": -10.2}, "Ni 3d": {"electrons_per_atom": 8.1, "centre_eV": -3.82, "lower_mark_eV": -5.9, "upper_mark_eV": -1.4}, "O 2p": {"electrons_per_atom": 5.2, "centre_eV": -2.03, "lower_mark_eV": -4.3, "upper_mark_eV": -0.5}}, "shares_within_0.3_eV_of_the_valence_band_top_percent": {"O 2p": 74, "Ni 3d": 21, "the rest": 4}, "shares_within_0.3_eV_of_the_conduction_band_bottom_percent": {"Ni 3d": 60, "O 2p": 35, "the rest": 5}, "shares_of_the_highest_filled_state_percent": {"O 2p": 75, "Ni 3d": 22, "the rest": 4}, "shares_of_the_lowest_empty_state_percent": {"Ni 3d": 67, "O 2p": 30, "the rest": 3}}, "ground_state": {"method": "r²SCAN+U", "program": "our DFT code", "energy_above_hull_meV_per_atom": 25, "magnetic_order": "antiferromagnetic"}, "notes_on_the_results": {"notes": ["The highest energy at which Rb 4p holds most of the states is −10.12 eV, and the next band begins 4.05 eV above that.", "The remaining notes are on the crystal's structure and ground state.", "The electrons with a U may settle in several states, and this is the lowest that a search found in this cell."]}, "run_times": {"this_property": ["Our DFT code, r²SCAN+U single point with density of states (38 atoms, 36 k-points, 210-point k-mesh for the density of states, spin-polarised): 6.1 min on 16 vCPUs (Intel Xeon)."]}}